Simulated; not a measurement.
{"formula": "LaCoRh2Ga4", "space_group": "R-3m", "property": "magnetic ground state among collinear orders", "method": {"name": "r²SCAN", "program": "dft", "known_error": "On metals of V to Ni other than oxides and halides in our tests, it told rightly whether a magnet has a net moment or is an antiferromagnet in 82 of 96, made strong magnets' net moments 14% too large on average, and gave moments to 13 of 22 that have no magnetic order. Its competing phases and elements may have used any of our builds. Put on one zero, their energies agreed within 0.13 meV per atom in nine of ten, but about one magnetic run in fifty ended in another state."}, "notes": ["The moments are spins alone, and a site's is that within a sphere whose radius is about 0.4 of its atom's shortest bond.", "r²SCAN puts the magnetic metals Cr, Fe and Co too low in energy beside many of their compounds, so one that has been made can seem unstable, most of all where that element is among its competing phases.", "Plain r²SCAN's moments in the antiferromagnetic metals that we tested were about right where the measured ones are large, but 1 to 2 μB too high where those are about 2 μB or less. Plain r²SCAN also gives moments, small or large, to many metals that have no magnetic order."], "caution": "Some of these results are doubtful; see the notes after them.", "values": {"magnetic_order": "antiferromagnetic", "kind_of_order_is_decided_in_this_method": true, "net_moment_μB_per_formula_unit": 0.0, "site_moments_μB": {"Co": [1.05, -1.05]}, "list_of_orders": [{"order": "the ground state's order (spins opposed in 2/3 of the Co–Co pairs at 4.18 Å, 1/3 at 7.24 Å and 2/3 at 9.22 Å)", "energy_meV_per_magnetic_atom": -31}, {"order": "spins opposed in 2/3 of the Co–Co pairs at 4.18 Å, 2/3 at 7.24 Å and 2/3 at 9.22 Å", "energy_meV_per_magnetic_atom": -17.9}, {"order": "spins opposed in 2/3 of the Co–Co pairs at 4.18 Å, 2/3 at 7.24 Å and 1/3 at 9.22 Å", "energy_meV_per_magnetic_atom": -16.1}, {"order": "spins opposed in none of the Co–Co pairs at 4.18 Å, none at 7.24 Å and all at 9.22 Å (0.7 μB on Co)", "energy_meV_per_magnetic_atom": -9.2}, {"order": "parallel spins (0.5 μB on Co)", "energy_meV_per_magnetic_atom": 0}]}, "structure": {"cell": {"a": 4.185, "c": 26.745}, "sites": [["La", "3a", 0, 0, 0], ["Co", "3b", 0, 0, 0.5], ["Rh", "6c", 0, 0, 0.2294], ["Ga", "6c", 0, 0, 0.1342], ["Ga", "6c", 0, 0, 0.4075]], "relaxed_in": "r²SCAN", "starting_structure": "a calculated one from the Alexandria database"}, "ground_state": {"method": "r²SCAN", "program": "dft", "energy_above_hull_meV_per_atom": 75}, "notes_on_the_results": {"notes": ["By their coarse meshes of k-points, the list's energies can be several meV off.", "Spins are opposed in 2/3 of the Co–Co pairs at 4.19 Å.", "This is the lowest state found from seven collinear starts. The list's distances and energies, per Co, are from rougher runs with fewer k-points, on the structure relaxed from parallel spins. With the two compared states relaxed and with the full k-points, this state lies 31 meV per Co below parallel spins. The list leaves out the state without moments, which lies at +0.3.", "By our own fit to the orders' energies, the couplings compete. So a non-collinear order, which this search leaves out, is likely to be lower."]}}